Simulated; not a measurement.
{"formula": "BaMgCdF6", "space_group": "Imma", "property": "refractive index and optical absorption", "method": {"name": "r²SCAN by independent particles, moved to HSE06's gap, without excitons, local fields, phonons or spin–orbit coupling", "program": "dft", "known_error": "In our tests on 54 crystals with direct gaps over 1.2 eV, it missed the refractive index measured below the gap by 3% on average, while Abbe numbers were about a quarter too high, and absorption near the edge was often only half the measured."}, "notes": ["The onsets rest on HSE06's gap, which is too narrow in such halides, and leave out excitons, which lower a real edge and so take back part of that error. In our tests on five, that gap lay from 1.5 eV under the measured edge of absorption to 0.3 above it.", "The remaining notes are on the crystal's structure and ground state.", "The gap of a halide in r²SCAN is typically 25 to 35% too narrow, by our tests."], "values": {"refractive_index_at_long_wavelengths": 1.51, "electronic_permittivity": 2.28, "refractive_index_at_589_nm": 1.52, "refractive_index_at_589_nm_by_polarisation": {"along a": 1.52, "along b": 1.53, "along c": 1.51}, "birefringence_at_long_wavelengths": 0.016, "birefringence_at_589_nm": 0.016, "abbe_number": 83, "onset_of_direct_absorption_at_1_per_μm_eV": 6.89, "onset_above_band_gap_eV": 0.24, "onset_of_direct_absorption_at_10_per_μm_eV": 7.71, "direct_absorption_at_589_nm_per_μm": 0, "efficiency_of_an_ideal_solar_cell_0.5_μm_thick_by_direct_absorption_percent": 0.0}, "structure": {"cell": {"a": 7.053, "b": 7.214, "c": 10.057}, "sites": [["Ba", "4e", 0, 0.25, 0.5849], ["Mg", "4c", 0.25, 0.25, 0.25], ["Cd", "4a", 0, 0, 0], ["F", "4e", 0, 0.25, 0.1651], ["F", "4e", 0, 0.25, 0.8716], ["F", "16j", 0.2024, 0.0584, 0.3833]], "relaxed_in": "r²SCAN", "starting_structure": "a calculated one from the Alexandria database"}, "ground_state": {"method": "r²SCAN", "program": "dft", "energy_above_hull_meV_per_atom": 50, "magnetic_order": "none"}, "notes_on_the_results": {"notes": ["Every transition is moved up by 1.42 eV, which makes the least direct gap 6.65 eV, as in HSE06. That is also its band gap.", "The transition across r²SCAN's least direct gap, at Γ, is forbidden or nearly so: its Kane energy 2|p|²/m is under 0.01 eV. The first transition at that point whose mean Kane energy is 1 eV or more lies 0.39 eV higher.", "Some polarisation reaches 1 per μm at 6.82 eV, and at 7.04 eV all of them do, a spread of 0.22 eV. By axis, it is first reached at 7.03 eV along a, 7.04 eV along b and 6.82 eV along c.", "Up to 14 eV, the mean ε₂, smoothed by 0.1 eV, has peaks of 2.0 at 12.1 eV and 2.0 at 13.5 eV."]}, "run_times": {"this_property": ["HSE06 single point with band energies (18 atoms, 3×3×3 k-mesh, bands at 5 k-points): 10 s on 16 vCPUs (AMD EPYC).", "r²SCAN single point with independent-particle optics (18 atoms, 4×4×4 k-mesh, 147 bands, k·p interpolation between the k-points): 80 s on 4 vCPUs (Intel Xeon).", "r²SCAN single point with independent-particle optics (18 atoms, 4×4×4 k-mesh, 1 k-point for the optics, 45 empty bands): 25 s on 4 vCPUs (Intel Xeon).", "Together these used 9.7 vCPU-minutes."]}}